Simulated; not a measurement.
{"formula": "Ho(NO3)3", "space_group": "P2_1/c", "property": "band gap", "method": {"name": "HSE06, without phonons or spin–orbit coupling", "program": "our DFT code", "known_error": "In our tests on crystals other than halides to which it gave 4 to 6 eV, HSE06 missed 14 measured band gaps by 0.4 eV on average, nearly always too narrow, and 28 edges of absorption by as much, either way."}, "notes": ["The nitrate ion also absorbs light near 4.1 eV, by an excitation within the ion, which a band gap leaves out (in water at 303 nm: Holliman et al., 2017, Sci. Rep. 7, 11105).", "Real 4f levels can lie within the gap, and absorb light below it.", "The remaining notes are on the crystal's structure and ground state.", "Ho is calculated as trivalent, with its 4f electrons held in the core, so their moment and levels are left out. Its PAW file is pslibrary's, regenerated with an added f projector that was set by agreement with VASP."], "structure": {"cell": {"a": 10.841, "b": 6.059, "c": 9.498, "beta": 92.99}, "sites": [["Ho", "4e", 0.2373, 0.1787, 0.211], ["N", "4e", 0.0084, 0.1115, 0.6725], ["N", "4e", 0.2886, 0.73, 0.1952], ["N", "4e", 0.3841, 0.215, 0.9694], ["O", "4e", 0.0484, 0.2618, 0.0811], ["O", "4e", 0.0793, 0.0688, 0.7785], ["O", "4e", 0.0969, 0.5333, 0.8414], ["O", "4e", 0.2212, 0.6771, 0.6011], ["O", "4e", 0.2649, 0.232, 0.9557], ["O", "4e", 0.314, 0.5308, 0.1875], ["O", "4e", 0.3313, 0.6559, 0.7959], ["O", "4e", 0.4276, 0.1538, 0.0863], ["O", "4e", 0.4442, 0.2388, 0.3683]], "relaxed_in": "r²SCAN+rVV10", "starting_structure": "a calculated one from the Materials Project"}, "values": {"band_gap_eV": 5.35, "gap_type": "direct", "valence_top_at": "Γ", "conduction_bottom_at": "Γ", "least_direct_gap_eV": 5.35}, "ground_state": {"method": "r²SCAN+rVV10", "program": "our DFT code", "energy_above_hull_meV_per_atom": 0, "band_gap_eV": 3.9, "magnetic_order_without_4f_moments": "none"}, "run_times": {"this_property": ["Our DFT code, HSE06 single point with band energies (52 atoms, 12 k-points, bands at 6 k-points): 8.2 min on 16 vCPUs (AMD EPYC)."]}}